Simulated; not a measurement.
{"formula": "NaPbInCl4", "space_group": "P2_1/m", "property": "relaxed structure and formation energy", "method": {"name": "r²SCAN+rVV10", "program": "dft"}, "notes": ["The values with spin–orbit coupling rest on a further run, with no atom moved. All the others leave it out. In our tests on four compounds of Pb, formation energies lay 0.12 eV per atom below measured enthalpies on average without the coupling, and 0.03 below with it.", "The hull is built from a list of measured and predicted phases of these elements, in the same method. Most of those were relaxed by a learned potential and then loosely by DFT, which in a few left the potential's cell as it was.", "Without spin–orbit coupling, which lowers free atoms of Tl, Pb, Bi and Po, the cohesive energy is too high.", "A label such as Cl1 counts that element's sites, in the structure's order.", "The formation energy is relative to bcc Na, fcc Pb, fcc In and Cl₂ molecules.", "Our list of phases has no other structure of this formula, so none was compared.", "Without spin–orbit coupling, the gap in r²SCAN+rVV10 of a halide of Tl or Pb is typically about 10% too narrow.", "With spin–orbit coupling a gap in r²SCAN+rVV10 is usually too narrow, so it needn't be nearer the real one than the gap without."], "caution": "Some of these results are doubtful; see the notes after them.", "values": {"formation_energy_eV_per_atom": -1.409, "energy_above_hull_meV_per_atom": 120, "cohesive_energy_eV_per_atom": 3.14, "band_gap_eV": 3.25, "gap_is_direct": false, "least_direct_gap_eV": 3.41, "density_g_per_cm3": 4.03, "volume_Å3_per_atom": 28.64, "magnetic_order": "none", "formation_energy_with_spin_orbit_eV_per_atom": -1.362, "band_gap_with_spin_orbit_eV": 2.89, "least_direct_gap_with_spin_orbit_eV": 3.02, "dimensions_of_bonding": 3, "is_polar": false, "nearest_neighbours_Å": {"Na–Cl": 2.59, "In–Cl": 2.8, "Pb–Cl": 2.86}, "neighbours": {"Na": "4 Cl (1 at 2.59, 2 at 2.62 and 1 at 2.63 Å) [NaCl₄, with angles of 84, 101, 109 and 129°]", "Pb": "6 Cl at 2.86 to 3.07 Å [distorted PbCl₆ trigonal prism]", "In": "4 Cl (1 at 2.80, 1 at 2.93 and 2 at 3.32 Å, the nearest two 106° apart) [InCl₄, with angles of 64, 77, 106 and 148°; 2 more Cl at 3.57 Å]", "Cl1": "1 Na at 2.63 Å, 1 In at 2.93 Å and 1 Pb at 3.04 Å", "Cl2": "1 Na at 2.59 Å, 1 In at 2.80 Å and 1 Pb at 3.07 Å", "Cl3": "1 Na at 2.62 Å, 2 Pb at 2.86 and 2.88 Å and 1 In at 3.32 Å"}, "shortest_distances_of_other_pairs_Å": {"Na–Pb": 3.72, "Na–In": 3.76}, "lowest_mixture_of_other_formulas": [{"formula": "PbCl2", "space_group": "Pnma", "share_of_atoms": 0.429, "formation_energy_eV_per_atom": -1.464, "structure_is_from": "the Materials Project"}, {"formula": "NaCl", "space_group": "Fm-3m", "share_of_atoms": 0.286, "formation_energy_eV_per_atom": -2.147, "structure_is_from": "the Materials Project"}, {"formula": "In7Cl9", "space_group": "Pa-3", "share_of_atoms": 0.254, "formation_energy_eV_per_atom": -1.137, "structure_is_from": "the Materials Project"}, {"formula": "In", "share_of_atoms": 0.032}], "energy_above_that_mixture_meV_per_atom": 120}, "structure": {"cell": {"a": 7.219, "b": 6.81, "c": 8.823, "beta": 112.41}, "sites": [["Na", "2e", 0.2717, 0.25, 0.2162], ["Pb", "2e", 0.7139, 0.25, 0.0499], ["In", "2e", 0.7858, 0.25, 0.5522], ["Cl", "2e", 1.0336, 0.25, 0.9041], ["Cl", "2e", 1.0524, 0.25, 0.3904], ["Cl", "4f", 0.5407, -0.0076, 0.2151]], "relaxed_in": "r²SCAN+rVV10", "before_relaxation": {"source": "a calculated one from the Alexandria database", "space_group": "P2_1/m", "cell": {"a": 7.742, "b": 7.788, "c": 8.461, "beta": 106.53}, "sites": [["Na", "2e", 0.2117, 0.25, 0.1808], ["Pb", "2e", 0.6754, 0.25, 0.0379], ["In", "2e", 0.7127, 0.25, 0.5452], ["Cl", "2e", 0.96, 0.25, 0.8891], ["Cl", "2e", 0.9609, 0.25, 0.34], ["Cl", "4f", 0.4762, 0.0104, 0.2154]]}}, "notes_on_the_results": {"notes": ["DFT reaches this structure both by itself and after a learned potential has taken the relaxation's first steps. No distortion of lower symmetry was looked for, except any that an order of spins or orbitals brings, so the crystal may be unstable against one.", "The crystal's relaxation moved far from the starting structure.", "Through its 4 Cl, Na shares edges with 2 Pb and 1 In, and corners with 2 Pb and 2 In. Through its 6 Cl, Pb shares a face with 1 In, edges with 2 Na and 2 Pb, and corners with 2 Na and 3 In. Through its 4 Cl, In shares a face with 1 Pb, an edge with 1 Na, and corners with 2 Na and 3 Pb.", "No moments survive from a start with parallel spins.", "The band gap is indirect, from a point near k = (0.5, 0.33, −0.5) to a point near k = (0.5, 0.28, 0). The least direct gap lies at a point near k = (0.5, 0.24, −0.02). Here k is in the reciprocal axes of the conventional cell."], "on_the_method": {"known_error": "On compounds with a large volume per atom in our tests, it missed measured formation enthalpies by 0.06 eV per atom and volumes by 1.7% on average. Its competing phases and elements may have used any of our builds. Put on one zero, their energies agreed within 0.13 meV per atom in nine of ten, but about one magnetic run in fifty ended in another state."}}, "run_times": {"relaxation_and_ground_state": ["The learned potential PET-MAD, first guess at the structure, which DFT may not use (14 atoms): 9 s on 4 vCPUs (AMD EPYC).", "r²SCAN+rVV10 single point, 2 runs (14 atoms): 11 s (16 k-points) and 26 s (24 k-points, spin-polarised) on 4 vCPUs (Intel Xeon).", "r²SCAN+rVV10 single point (14 atoms, 3×3×3 k-mesh, spin-polarised): 8 s on 16 vCPUs (Intel Xeon).", "r²SCAN+rVV10 relaxation, 4 runs (14 atoms): from 12 s (100 k-points, 2 steps) to 33 s (24 k-points, 11 steps) on 16 vCPUs (Intel Xeon), summing to 84 s.", "r²SCAN+rVV10 single point with band energies, 3 runs (14 atoms, 24 k-points): from 7 s (bands at 34 k-points) to 9 s (bands at 43 k-points) on 16 vCPUs (Intel Xeon), summing to 25 s.", "r²SCAN+rVV10+SOC single point with band energies, 2 runs (14 atoms, 16 k-points): 13 s (bands at 13 k-points) and 23 s (with a search for the band edges over many further k-points) on 16 vCPUs (Intel Xeon).", "Together these used 44 vCPU-minutes."]}}